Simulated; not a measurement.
{"formula": "Pt2AuIn", "space_group": "P4/mmm", "property": "relaxed structure and formation energy", "method": {"name": "r²SCAN", "program": "our DFT code", "known_error": "On alloys and other crystals with few anions or none in our tests, it missed measured formation enthalpies by 0.05 eV per atom and volumes by 1.5% on average. Its competing phases and elements may have used any of our builds. Put on one zero, their energies agreed within 0.13 meV per atom in nine of ten, but about one magnetic run in fifty ended in another state."}, "notes": ["A learned potential took the relaxation's first steps, and DFT finished it. No distortion of lower symmetry was looked for, except any that an order of spins or orbitals brings, so the crystal may be unstable against one.", "The values with spin–orbit coupling rest on a further run, with no atom moved. All the others leave it out. In our tests on six compounds, our DFT code and VASP differed by 0.01 eV per atom on average in the coupling's effect on the formation energy.", "The hull is built from a list of measured and predicted phases of these elements, in the same method. Most of those were relaxed by a learned potential and then loosely by DFT, which in a few left the potential's cell as it was.", "In our tests the cohesive energies of 22 transition metals missed by 0.4 eV per atom on average, and a compound carries its elements' errors in proportion.", "The states at the Fermi level are averaged over about 0.1 eV.", "The formation energy is relative to fcc Pt, fcc Au and tetragonal In."], "values": {"formation_energy_eV_per_atom": -0.376, "energy_above_hull_meV_per_atom": 11, "cohesive_energy_eV_per_atom": 4.67, "band_gap_eV": 0.0, "states_at_fermi_level_per_eV_per_atom": 0.2, "unenhanced_sommerfeld_coefficient_mJ_per_K2_per_mol_of_atoms": 0.47, "density_g_per_cm3": 17.39, "volume_Å3_per_atom": 16.75, "magnetic_order": "none", "formation_energy_with_spin_orbit_eV_per_atom": -0.354, "band_gap_with_spin_orbit_eV": 0.0, "states_at_fermi_level_with_spin_orbit_per_eV_per_atom": 0.23, "dimensions_of_bonding": 3, "is_polar": false, "nearest_neighbours_Å": {"Pt–Au": 2.85, "Pt–In": 2.85}, "neighbours": {"Pt": "4 Au at 2.85 Å, 4 In at 2.85 Å and 4 Pt at 2.92 Å [cuboctahedron]", "Au": "8 Pt at 2.85 Å and 4 In at 2.92 Å [cuboctahedron]", "In": "8 Pt at 2.85 Å and 4 Au at 2.92 Å [cuboctahedron]"}, "shortest_distances_of_other_pairs_Å": {"Au–Au": 3.93, "In–In": 3.93}, "lowest_mixture_of_other_formulas": [{"formula": "Pt3In2", "space_group": "P6_3/mmc", "share_of_atoms": 0.417, "formation_energy_eV_per_atom": -0.583, "structure_is_from": "the Materials Project"}, {"formula": "Pt3In", "space_group": "Pm-3m", "share_of_atoms": 0.333, "formation_energy_eV_per_atom": -0.433, "structure_is_from": "the Materials Project"}, {"formula": "Au", "share_of_atoms": 0.25}], "energy_above_that_mixture_meV_per_atom": 11}, "structure": {"cell": {"a": 4.13, "c": 3.929}, "sites": [["Pt", "2e", 0, 0.5, 0.5], ["Au", "1a", 0, 0, 0], ["In", "1c", 0.5, 0.5, 0]], "relaxed_in": "r²SCAN", "before_relaxation": {"source": "a calculated one from the Alexandria database", "space_group": "P4/mmm", "cell": {"a": 4.163, "c": 3.973}, "sites": [["Pt", "2e", 0, 0.5, 0.5], ["Au", "1a", 0, 0, 0], ["In", "1c", 0.5, 0.5, 0]]}}, "notes_on_the_results": {"notes": ["Learned potentials relaxed some other structures of this formula and put them higher, and DFT didn't calculate them. The nearest is in space group Fm-3m, and is estimated to lie about 95 meV per atom higher.", "The relaxed crystal is itself among the listed phases, one built by analogy with a form of Pt₂CuIn.", "No lower state came from starting with parallel spins.", "Its electrons could fill whole bands, but these overlap the next by at least 0.91 eV."]}, "run_times": {"relaxation_and_ground_state": ["The learned potential PET-MAD, first guess at the structure, which DFT may not use (4 atoms): 13 s on 4 vCPUs (AMD EPYC).", "Our DFT code, r²SCAN single point, 4 runs (4 atoms): from 6 s (432 k-points, light settings) to 9 s (432 k-points, spin-polarised, light settings) on 4 vCPUs (AMD EPYC), summing to 29 s.", "Our DFT code, r²SCAN relaxation (4 atoms, 588 k-points, 5 steps): 12 s on 4 vCPUs (AMD EPYC).", "Our DFT code, r²SCAN relaxation (4 atoms, 3,168 k-points, 4 steps): 10 s on 16 vCPUs (AMD EPYC).", "Our DFT code, r²SCAN single point with band energies (4 atoms, 640 k-points, bands at 291 k-points): 10 s on 4 vCPUs (AMD EPYC).", "Our DFT code, r²SCAN single point with density of states (4 atoms, 2,000 k-points): 15 s on 4 vCPUs (AMD EPYC).", "Our DFT code, r²SCAN+SOC single point with density of states (4 atoms, 2,000 k-points): 17 s on 16 vCPUs (AMD EPYC).", "Together these used 12 vCPU-minutes."]}}